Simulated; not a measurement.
{"formula": "NaBaPdH3", "space_group": "P6_3/mmc", "property": "point defect", "of": {"defect": "Pd vacancy"}, "method": {"name": "r²SCAN supercell at one k-point, searched from several starting structures in PBEsol, corrected for its size, and set against HSE06's band edges", "program": "VASP 6.6.1, with our DFT code for the band edges and the permittivity, and pydefect 0.10.1 for the correction"}, "notes": ["Charges from +2 to −2 were calculated, in a supercell of 72 atoms whose images lie 10.5 Å apart. There, at one mean-value k-point, away from Γ, VASP relaxed 15 defect structures with PBEsol, and then, with r²SCAN, the best at each charge that the defect held. A relaxation stops, often at its first step in the second functional, once it is predicted to gain under 4 meV more in the first or 8 meV in the second, and that gain is counted. One that runs out of steps may have up to 50 meV left. The size correction (after Kumagai and Oba) uses a static permittivity of 12.8 to 17.0 by axis.", "Only the nearest neighbours are listed, so longer bonds may be left out.", "The remaining notes are on the crystal's structure and ground state.", "The gap in r²SCAN is typically 20 to 30% too narrow, by our tests."], "caution": "Some of these results are doubtful; see the notes after them.", "values": {"stable_charges": null, "transition_levels": null, "formation_energy_with_fermi_level_at_valence_band_top_eV": null, "formation_energy_with_fermi_level_in_mid_gap_eV": null}, "structure": {"cell": {"a": 6.066, "c": 6.055}, "sites": [["Na", "2a", 0, 0, 0], ["Ba", "2c", "1/3", "2/3", 0.25], ["Pd", "2d", "1/3", "2/3", 0.75], ["H", "6h", 0.8312, 0.6624, 0.25]], "relaxed_in": "r²SCAN", "starting_structure": "a measured one from the Crystallography Open Database"}, "ground_state": {"method": "r²SCAN", "program": "our DFT code", "energy_above_hull_meV_per_atom": 0, "magnetic_order": "none"}, "notes_on_the_results": {"notes": ["The band edges are HSE06's, by our DFT code, 2.3 eV apart. Aligned by the mean electrostatic potential, HSE06's valence-band top lies 0.44 eV below r²SCAN's, and its conduction-band bottom 0.12 eV above r²SCAN's, whose gap is 1.78 eV with the supercell's settings. Unless it is said below, a deep level stays put while those edges move, so its depth changes by that edge's shift.", "The defect's levels aren't settled, since at a charge of −2 the whole cell rearranged. Started from the same rearrangement, the perfect supercell gains nothing that matters in PBEsol, so the rearrangement is the defect's own, and reaches too far for this cell.", "The study goes on without counting those runs of the defect, so none of the numbers below is settled. That leaves no calculated state at a charge of −2, though one there may be stable. It may lie far lower, so any formation energy below may be far too high, and any charge beyond those that were calculated is a guess. As the Fermi level rises through the gap, the defect's charge goes from +2 to 0. (+2/0) lies 0.14 eV above the valence-band top and 2.20 eV below the conduction-band bottom. It takes more than one electron at once (negative U), and there the charge +1 lies 0.15 eV higher.", "At a charge of 0, its 3 nearest H (at first 1.73 Å away) move about 0.1 Å outwards. At a charge of +2, one H atom nearby moves 1.2 Å, and then has 1 H at 0.78 Å, while one other H atom moves 1.1 Å.", "Formation energy, not settled: 0.41 eV with the Fermi level in mid-gap (0.12 eV at the valence-band top and 0.41 eV at the conduction-band bottom), with a chemical potential, counted from the element at 0 K, of −0.54 eV for Pd, in equilibrium with solid Ba₂PdH₄ from the Materials Project, solid BaPd₂ from the Materials Project and solid NaH from the Materials Project. By these energies the crystal can't form from H₂ at 1000 K and 1 bar (−0.71 eV for H), so the growth that needs the least of that gas is taken, whether or not it is the best.", "At a charge of +2 the defect can capture an electron from the conduction-band bottom, which frees 2.05 eV. Its luminescence isn't settled, since its level (+2/+1) turns on whether one of its orbitals moves with a band edge, which is in doubt, so these numbers are only for information. The atoms then move, by 14.1 amu^½ Å in mass-weighted distance, and give 1.48 eV to phonons, so the emission peaks at 0.57 eV. Of that relaxation, 0.29 eV is the correction for the cell's size, mostly for the ions' polarisation beyond it. The motion and its forces are only those within the cell. By the forces that set off that motion, the phonons' mean energy is 64 meV, and so the Huang–Rhys factor is 23. That makes the band 0.72 eV wide at half its height in the cold, and 0.79 eV at 300 K. The two states' parabolas cross 0.05 eV up, which is the classical barrier to capture without light. Any error in HSE06's gap passes into these energies. This capture is at the level (+2/+1), 0.30 eV above the valence-band top and 2.05 eV below the conduction-band bottom. That isn't among the levels above, since the state at a charge of +1 misses being stable by 0.15 eV where it comes nearest. In that state, with one unpaired electron and 50% of the atoms' spin on one Pd, its 3 nearest H (at first 1.73 Å away) move about 0.05 Å outwards.", "At a charge of −2 at least one starting structure didn't settle, or rearranged the whole cell, and is left out. That near the valence-band top, and at so high a charge, (+2/0) may not lie in the gap at all, given the error of the correction for the cell's size. (+2/0) lies inside r²SCAN's own valence band, and is in the gap only if it really stays put while that edge moves to HSE06's.", "These further numbers aren't settled. A state at a charge of −2 isn't counted, since the whole cell rearranged. If it is counted, then by r²SCAN's own states, at +2, +1, 0 and −2, the uncounted state at a charge of −2 misses being stable by 0.15 eV. A carrier in a wide orbital is counted from its band edge there, and moves with it from r²SCAN to HSE06. The energy of so spread an electron depends on the cell. At its one k-point, the perfect crystal's lowest empty level lies 0.15 eV above the conduction-band bottom."], "on_the_method": {"known_error": "This sort of defect wasn't checked systematically, but donors' levels deeper than 0.1 eV were 0.4 eV from measured ones on average, and anion vacancies' 0.6 eV; formation energies were 0.5 eV off for Schottky and Frenkel pairs, nearly all in halides, and a like calculation of neutral oxygen vacancies was 0.8 eV off."}}, "run_times": {"this_property": ["Our DFT code, r²SCAN single point (12 atoms, 4×4×4 k-mesh): 4 s on 4 vCPUs (AMD EPYC).", "Our DFT code, HSE06 single point with band energies (12 atoms, 4×4×4 k-mesh, bands at 4 k-points): 53 s on 16 vCPUs (Intel Xeon).", "Our DFT code, r²SCAN single point with band energies (12 atoms, 5×5×5 k-mesh, bands at 4 k-points): 11 s on 4 vCPUs (Intel Xeon).", "Our DFT code, r²SCAN DFPT Γ-point phonons, permittivity and Born charges with their ground state (12 atoms, 5×5×5 k-mesh, further k-points of its own for the field's response): 29 s on 16 vCPUs (Intel Xeon).", "Our DFT code, r²SCAN DFPT Γ-point phonons with their ground state (12 atoms, 7×7×7 k-mesh): 37 s on 16 vCPUs (Intel Xeon).", "pydefect, finite-size charge corrections, 17 runs: 2 to 3 s each on 4 vCPUs (AMD EPYC), summing to 44 s.", "Its runs, timed or not, include those on the perfect crystal, and any on an element, but not those behind its hull of competing phases."]}}